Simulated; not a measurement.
{"formula": "AcH2I3", "space_group": "C2/m", "property": "relaxed structure and formation energy", "method": {"name": "r²SCAN+rVV10", "program": "our DFT code", "known_error": "On molecular and organic crystals with hydrogen in our tests, none with a Hubbard U, it put 14 formation energies 0.1 eV per atom below their measured enthalpies, and made volumes 5% too small, on average."}, "notes": ["The values with spin–orbit coupling rest on a further run, with no atom moved. All the others leave it out. In our tests on six compounds, our DFT code and VASP differed by 0.01 eV per atom on average in the coupling's effect on the formation energy.", "The hull is built from a list of measured and predicted phases of these elements, in the same method. Most of those were relaxed by a learned potential and then loosely by DFT, which in a few left the potential's cell as it was.", "The formation energy leaves out zero-point energy, which matters with so much hydrogen.", "A label such as Ac1 counts that element's sites, in the structure's order.", "The formation energy is relative to fcc Ac, H₂ molecules and solid I₂.", "Our list of phases has no other structure of this formula, so none was compared.", "Actinium has no stable isotope, so this crystal is radioactive.", "The gap of a halide in r²SCAN+rVV10 is typically 25 to 35% too narrow, by our tests.", "With spin–orbit coupling a gap in r²SCAN+rVV10 is usually too narrow, so it needn't be nearer the real one than the gap without."], "structure": {"cell": {"a": 13.529, "b": 8.491, "c": 8.679, "beta": 113.24}, "sites": [["Ac", "2a", 0, 0, 0], ["Ac", "2c", 0, 0, 0.5], ["H", "4i", 0.3406, 0, 0.3534], ["H", "4i", 0.3627, 0, 0.2871], ["I", "4i", 0.2002, 0, 0.8734], ["I", "8j", 0.0946, 0.2549, 0.3073]], "relaxed_in": "r²SCAN+rVV10", "before_relaxation": {"source": "a calculated one from the Alexandria database", "space_group": "C2/m", "cell": {"a": 14.437, "b": 8.858, "c": 8.638, "beta": 110.55}, "sites": [["Ac", "2a", 0, 0, 0], ["Ac", "2c", 0, 0, 0.5], ["H", "4i", 0.3484, 0, 0.3451], ["H", "4i", 0.3681, 0, 0.2752], ["I", "4i", 0.1841, 0, 0.858], ["I", "8j", 0.0921, 0.2432, 0.3035]]}}, "values": {"formation_energy_eV_per_atom": -1.115, "energy_above_hull_meV_per_atom": 117, "cohesive_energy_eV_per_atom": 3.26, "band_gap_eV": 2.79, "gap_is_direct": false, "least_direct_gap_eV": 2.86, "density_g_per_cm3": 4.42, "volume_Å3_per_atom": 38.17, "magnetic_order": "none", "formation_energy_with_spin_orbit_eV_per_atom": -1.103, "band_gap_with_spin_orbit_eV": 2.63, "least_direct_gap_with_spin_orbit_eV": 2.82, "dimensions_of_bonding": 1, "is_polar": false, "nearest_neighbours_Å": {"H–H": 0.75, "Ac–I": 3.28}, "neighbours": {"Ac1": "6 I (4 at 3.28 and 2 at 3.30 Å) [AcI₆ octahedron, angles 81 to 99°]", "Ac2": "6 I (4 at 3.29 and 2 at 3.30 Å) [AcI₆ octahedron, angles 80 to 100°]", "H1": "1 H at 0.75 Å", "H2": "1 H at 0.75 Å", "I1": "2 Ac at 3.30 Å (82° apart)", "I2": "2 Ac at 3.28 and 3.29 Å (83° apart)"}, "lowest_mixture_of_other_formulas": [{"formula": "AcI3", "space_group": "P6_3/m", "share_of_atoms": 0.667, "formation_energy_eV_per_atom": -1.845, "structure_is_by_analogy": true}, {"formula": "H2", "space_group": "I4/mmm", "share_of_atoms": 0.333, "formation_energy_eV_per_atom": -0.004, "structure_is_from": "the Materials Project"}], "energy_above_that_mixture_meV_per_atom": 117}, "notes_on_the_results": {"notes": ["DFT reaches this structure both by itself and after a learned potential has taken the relaxation's first steps. No distortion of lower symmetry was looked for, except any that an order of spins or orbitals brings, so the crystal may be unstable against one.", "Through its 6 I, each Ac shares faces with 2 Ac.", "The strongest bonds, judged by their lengths, form chains and separate H₂ groups, and the shortest contact between those is H–I at 3.39 Å.", "No moments survive from a start with parallel spins.", "The band gap is indirect, from Γ to the zone-boundary point k = (1, 0, 0). The least direct gap lies at the zone-boundary point k = (1, 0, 0). Here k is in the reciprocal axes of the conventional cell."]}, "run_times": {"relaxation_and_ground_state": ["The learned potential PET-MAD, first guess at the structure, which DFT may not use (12 atoms): 13 s on 4 vCPUs (Intel Xeon).", "Our DFT code, r²SCAN+rVV10 single point, 3 runs (12 atoms): from 44 s (18 k-points) to 2.3 min (24 k-points, spin-polarised) on 4 vCPUs (Intel Xeon), summing to 5.2 min.", "Our DFT code, r²SCAN+rVV10 relaxation, 4 runs (12 atoms): from 53 s (96 k-points, 2 steps) to 2.5 min (24 k-points, 23 steps) on 16 vCPUs, summing to 6.4 min.", "Our DFT code, r²SCAN+rVV10 single point with band energies, 3 runs (12 atoms, 24 k-points): from 13 s to 22 s (both of those: bands at 30 k-points) on 16 vCPUs (Intel Xeon), summing to 51 s.", "Our DFT code, r²SCAN+rVV10+SOC single point with band energies, 2 runs (12 atoms, 18 k-points): 52 s (bands at 12 k-points) and 12 min (with a search for the band edges over many further k-points) on 16 vCPUs.", "Together these used 5.7 vCPU-hours."]}}